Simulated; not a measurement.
{"formula": "LaMgAu2Zn", "space_group": "I-4m2", "property": "electric field gradients and quadrupole couplings", "method": {"name": "r²SCAN", "program": "dft", "known_error": "These runs use's own PAW data, which differ from the ground state's."}, "notes": ["The gradients are for atoms at rest. Vzz is the tensor's principal value of largest size. A coupling is the size of eQVzz/h, for the isotope's tabulated quadrupole moment Q (Stone, IAEA, INDC(NDS)-0833, 2021).", "Spin–orbit coupling is left out, which can move the gradients at and beside Au. In our tests it moved some heavy elements' by next to nothing, and Bi's in Bi₂Se₃ by over half."], "caution": "Some of these results are doubtful; see the notes after them.", "values": {"sites": {"La": {"Vzz_1e21_V_per_m2": 6.83, "asymmetry": 0.0, "isotope": "139La", "quadrupole_coupling_size_MHz": 34.0, "highest_NQR_line_MHz": 7.3}, "Mg": {"Vzz_1e21_V_per_m2": -0.97, "asymmetry": 0.0, "isotope": "25Mg", "quadrupole_coupling_size_MHz": 4.65, "highest_NQR_line_MHz": 1.4}, "Au": {"Vzz_1e21_V_per_m2": -16.6, "asymmetry": 0.48, "Vzz_axis": "along c (towards a neighbouring Au)", "isotope": "197Au", "quadrupole_coupling_size_MHz": 220, "highest_NQR_line_MHz": 114}, "Zn": {"Vzz_1e21_V_per_m2": -2.74, "asymmetry": 0.0, "isotope": "67Zn", "quadrupole_coupling_size_MHz": 8.08, "highest_NQR_line_MHz": 2.42}}}, "structure": {"cell": {"a": 4.147, "c": 12.654}, "sites": [["La", "2a", 0, 0, 0], ["Mg", "2c", 0, 0.5, 0.25], ["Au", "4e", 0, 0, 0.3875], ["Zn", "2d", 0, 0.5, 0.75]], "relaxed_in": "r²SCAN", "starting_structure": "a calculated one from the Open Quantum Materials Database"}, "ground_state": {"method": "r²SCAN", "program": "dft", "energy_above_hull_meV_per_atom": 5, "magnetic_order": "none"}, "notes_on_the_results": {"notes": ["By Löwdin's projections in the DFT code, Au's d orbitals hold 9.70 electrons, and dxy + dx²−y² − (dxz + dyz)/2 − dz² is −0.01, with z along the axis of Vzz. These counts move charge from anions to cations, so they compare only between sites with like neighbours, and to about 0.03 electron. A positive imbalance makes Vzz more positive, but uneven p orbitals, which aren't counted, often outweigh it.", "The gradient at Au is less sure than the known error says. Those of linear gold(I) were 11 to 38% too small, and those of square-planar gold(III) up to 1.9 mm/s off, most of all where the measured one is near zero.", "At La, Mg and Zn, a coarser mesh of k-points may change the gradient by up to a quarter, or by 0.04 × 10²¹ V/m² where it is small."]}, "run_times": {"this_property": ["r²SCAN single point with electric field gradients (5 atoms, 4,000 k-points): 1.7 min on 4 vCPUs (Intel Xeon).", "r²SCAN single point with electric field gradients on a coarser k-mesh as a check (5 atoms, 1,728 k-points): 23 s on 4 vCPUs (Intel Xeon).", "r²SCAN single point (5 atoms, 800 k-points): 21 s on 4 vCPUs (AMD EPYC).", "Together these used 9.7 vCPU-minutes."]}}